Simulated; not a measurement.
{"formula": "Ba2FeV2O8(OH)", "space_group": "P2_1/m", "property": "Bader charges", "method": {"name": "r²SCAN+U (U = 2.5 eV on Fe and 1 eV on V), with Bader's analysis of the density", "program": "our DFT code", "known_error": "In our tests on over 100 crystals, our DFT code's and VASP's mean charges of an element differed by 0.01 e in the median, and by about 0.3 e at most, in perchlorates, where our DFT code's match a calculation with all the electrons."}, "notes": ["Sites are numbered by element in the order of the structure's list, and are given only where an element's atoms differ by 0.05 e or more.", "A Bader charge is not an oxidation state: in a salt it's usually smaller, and in an alloy it also counts how the atoms share the space.", "Our own script averages the atoms' charges, and gives any maximum of the density on a bond between two like atoms of a non-metal or metalloid to those atoms.", "The remaining notes are on the crystal's structure and ground state.", "In our tests on oxides, the gap in r²SCAN with a U missed measured ones by 0.5 eV on average, and was about as often too wide as too narrow.", "r²SCAN+U can choose the wrong magnetic order, or give one to a crystal that really has none."], "values": {"mean_charges_e": {"Ba": 1.67, "Fe": 1.98, "V": 2.25, "O": -1.16, "H": 0.63}, "charges_of_unlike_sites_e": {"O1": -1.25, "O2": -1.09, "O3": -1.09, "O4": -1.29, "O5": -1.09, "O6": -1.2, "O7": -1.12}, "mean_basin_volumes_Å3": {"Ba": 23.3, "Fe": 7.7, "V": 7.4, "O": 15.0, "H": 1.7}}, "structure": {"cell": {"a": 7.876, "b": 6.173, "c": 9.205, "beta": 113.13}, "sites": [["Ba", "2e", 0.2622, 0.25, 0.7533], ["Ba", "2e", 0.6783, 0.25, 0.589], ["Fe", "2a", 0, 0, 0], ["V", "2e", 0.0473, 0.25, 0.3345], ["V", "2e", 0.4369, 0.25, 0.1719], ["O", "2e", 0.1915, 0.25, 0.0479], ["O", "2e", 0.2703, 0.25, 0.4579], ["O", "2e", 0.5519, 0.25, 0.0521], ["O", "2e", 0.8225, 0.25, 0.9312], ["O", "2e", 0.9232, 0.25, 0.4461], ["O", "4f", 0.0053, 0.0144, 0.2191], ["O", "4f", 0.4986, 0.031, 0.2912], ["H", "2e", 0.7283, 0.25, 0.9767]], "relaxed_in": "r²SCAN+U (U = 2.5 eV on Fe and 1 eV on V)", "starting_structure": "a measured one from the Crystallography Open Database"}, "ground_state": {"method": "r²SCAN+U", "program": "our DFT code", "energy_above_hull_meV_per_atom": 0, "magnetic_order": "antiferromagnetic"}, "run_times": {"this_property": ["Our DFT code, r²SCAN+U single point with Bader charges (30 atoms, 100 k-points, spin-polarised): 84 s on 16 vCPUs (AMD EPYC)."]}}